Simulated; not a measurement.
{"formula": "Sn3GeTe4", "space_group": "R3m", "property": "core-level binding energy in X-ray photoemission", "of": {"line": "Sn 3d5/2"}, "method": {"name": "HSE06 without the valence electrons' spin–orbit coupling, with a core electron taken out of one atom in a supercell of 32 atoms, and the valence electrons relaxed (ΔSCF)", "program": "dft", "known_error": "In our tests without moments, this calculation in HSE06 put 15 measured lines of elements past Ti too low by 0.4 to 2.8 eV, so only differences between one element's crystals should be set against measurements."}, "notes": ["The hole leaves the supercell charged. The DFT code adds 0.05 eV for its periodic images, with the electrons' permittivity of 37.4 to 40.4 that it gives in r²SCAN.", "Counted from the valence band's top, an energy tells as much of that top as of the atom's charge, and a spectrum that is counted from the Fermi level would lie higher.", "If the valence band's top is mainly of the p states of Te, spin–orbit coupling would raise it, and the energy with it, by tenths of an eV.", "The energies are the calculation's own, with no measured line to set their scale. In the supercell, the DFT code's search for a lower state of the electrons was off. Satellites, vibrations and surfaces are left out.", "The remaining notes are on the crystal's structure and ground state.", "The ground state's two gaps alone don't show whether spin–orbit coupling has inverted the bands.", "With spin–orbit coupling a gap in r²SCAN+rVV10 is usually too narrow, unless the bands are inverted, so it needn't be nearer the real one than the gap without."], "caution": "The crystal's structure or ground state is in some doubt; see the notes after the results.", "structure": {"cell": {"a": 8.819, "c": 11.111}, "sites": [["Sn", "9b", 0.1669, 0.8331, 0], ["Ge", "3a", 0, 0, 0.6442], ["Te", "3a", 0, 0, 0.1822], ["Te", "9b", 0.1613, 0.8387, 0.518]], "relaxed_in": "r²SCAN+rVV10", "starting_structure": "an ordered model of a disordered alloy, made by putting other elements into a structure from the Materials Project or the Crystallography Open Database and relaxing it with the learned potential PET-OMat"}, "values": {"binding_energy_from_the_valence_band_top_eV": 483.16, "counted_from": "the valence band's top"}, "ground_state": {"method": "r²SCAN+rVV10", "program": "dft", "energy_above_hull_meV_per_atom": 19, "magnetic_order": "none"}, "notes_on_the_results": {"notes": ["The same calculation in plain r²SCAN gives 485.62 eV. Part of that difference is the core's own, and alike in all of the element's crystals.", "The remaining notes are on the crystal's structure and ground state.", "In r²SCAN+rVV10, a gap as narrow as this crystal's is often half the real one, or less."]}, "run_times": {"this_property": ["HSE06 single point (8 atoms, 32 k-points): 25 s on 16 vCPUs (AMD EPYC).", "r²SCAN DFPT permittivity and Born charges with their ground state (8 atoms, 128 k-points, 2,662-point k-mesh for the density and further k-points of its own for the field's response): 4.1 min on 16 vCPUs (AMD EPYC).", "pydefect, image-charge correction: 1 s on 4 vCPUs (AMD EPYC).", "HSE06 ΔSCF core-level binding energy from a ground state and a spin-polarised core-hole run (32 atoms, 2×2×2 k-mesh): 21 min on 32 vCPUs (AMD EPYC).", "r²SCAN+rVV10 single point (8 atoms, 32 k-points): 8 s on 4 vCPUs (AMD EPYC).", "r²SCAN single point (8 atoms, 32 k-points): 8 s on 4 vCPUs (AMD EPYC).", "r²SCAN ΔSCF core-level binding energy from a ground state and a spin-polarised core-hole run (32 atoms, 2×2×2 k-mesh): 53 s on 16 vCPUs (AMD EPYC).", "Together these used 12 vCPU-hours."]}}